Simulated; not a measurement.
{"formula": "Co3TeO6", "space_group": "R3", "property": "relaxed structure and formation energy", "method": {"name": "r²SCAN+U (U = 2.3 eV on Co)", "program": "dft", "known_error": "On oxides and halides with a U in our tests, it missed measured formation enthalpies by 0.03 eV per atom and volumes by 1% on average. Its competing phases and elements may have used one too. Put on one zero, their energies agreed within 0.13 meV per atom in nine of ten, but about one magnetic run in fifty ended in another state."}, "notes": ["A learned potential took the relaxation's first steps, and DFT finished it. No distortion of lower symmetry was looked for, except any that an order of spins or orbitals brings, so the crystal may be unstable against one.", "The values with spin–orbit coupling rest on a further run, with no atom moved and the spins started along c. All the others leave it out.", "The hull is built from a list of measured and predicted phases of these elements, in the same method. Most of those were relaxed by a learned potential and then loosely by DFT, which in a few left the potential's cell as it was.", "The energies of the metals with a U, and of O₂, F₂ and Cl₂, each have a shift that is fitted to measured formation enthalpies.", "A label such as Co1 counts that element's sites, in the structure's order.", "The formation energy is relative to Co's fitted energy, trigonal Te and O₂'s fitted energy.", "Its gap is called direct or indirect in the zone of the magnetic cell, which is twice as large as the crystal's primitive cell and folds its bands.", "In our tests on oxides, the gap in r²SCAN with a U missed measured ones by 0.5 eV on average, and was about as often too wide as too narrow.", "r²SCAN+U can choose the wrong magnetic order, or give one to a crystal that really has none."], "caution": "Some of these results are doubtful; see the notes after them.", "values": {"formation_energy_eV_per_atom": -1.293, "energy_above_hull_meV_per_atom": 7, "band_gap_eV": 1.88, "gap_is_direct": false, "least_direct_gap_eV": 1.92, "density_g_per_cm3": 6.15, "volume_Å3_per_atom": 10.81, "magnetic_order": "antiferromagnetic", "kind_of_order_is_decided_in_this_method": false, "net_moment_μB_per_formula_unit": 0.0, "formation_energy_with_spin_orbit_eV_per_atom": -1.285, "band_gap_with_spin_orbit_eV": 1.88, "dimensions_of_bonding": 3, "is_polar": true, "nearest_neighbours_Å": {"Te–O": 1.93, "Co–O": 2.03}, "neighbours": {"Co1": "6 O (3 at 2.03 and 3 at 2.22 Å) [CoO₆ octahedron, angles 78 to 108°]", "Co2": "6 O (3 at 2.04 and 3 at 2.22 Å) [CoO₆ octahedron, angles 80 to 102°]", "Co3": "6 O (3 at 2.04 and 3 at 2.26 Å) [CoO₆ octahedron, uneven bonds, angles 71 to 108°]", "Te": "6 O (3 at 1.93 and 3 at 1.96 Å) [TeO₆ octahedron, angles 84 to 97°]", "O1": "1 Te at 1.93 Å and 3 Co (1 at 2.04 and 2 at 2.22 Å)", "O2": "1 Te at 1.96 Å and 3 Co (1 at 2.03, 1 at 2.04 and 1 at 2.26 Å)"}, "shortest_distances_of_other_pairs_Å": {"Co–Co": 2.95}, "lowest_mixture_of_other_formulas": [{"formula": "Co3O4", "space_group": "Fd-3m", "share_of_atoms": 0.525, "formation_energy_eV_per_atom": -1.309, "structure_is_from": "the Materials Project"}, {"formula": "Co2Te3O8", "space_group": "C2/c", "share_of_atoms": 0.325, "formation_energy_eV_per_atom": -1.256, "structure_is_from": "the Materials Project"}, {"formula": "CoTeO4", "space_group": "P2_1/c", "share_of_atoms": 0.15, "formation_energy_eV_per_atom": -1.258, "structure_is_from": "the Materials Project"}], "energy_above_that_mixture_meV_per_atom": -9}, "measured": ["Measured on Co3TeO6 (C2/c): volume 11.28 Å³/atom (292 K, diffraction)."], "structure": {"cell": {"a": 5.208, "c": 13.8}, "sites": [["Co", "3a", 0, 0, 0], ["Co", "3a", 0, 0, 0.2141], ["Co", "3a", 0, 0, 0.4925], ["Te", "3a", 0, 0, 0.7029], ["O", "9b", 0.033, 0.3347, 0.7736], ["O", "9b", 0.0468, 0.6756, 0.2802]], "relaxed_in": "r²SCAN+U (U = 2.3 eV on Co)", "before_relaxation": {"source": "a calculated one from the Open Quantum Materials Database", "space_group": "R3", "cell": {"a": 5.186, "c": 13.771}, "sites": [["Co", "3a", 0, 0, 0], ["Co", "3a", 0, 0, 0.2104], ["Co", "3a", 0, 0, 0.4914], ["Te", "3a", 0, 0, 0.7005], ["O", "9b", 0.0339, 0.3427, 0.7706], ["O", "9b", 0.0409, 0.6752, 0.2748]]}}, "notes_on_the_results": {"notes": ["Through its 6 O, Co1 shares a face with 1 Co, edges with 3 Te, and corners with 9 Co (Co–O–Co 115 to 128°). Through its 6 O, Co2 shares a face with 1 Co, edges with 3 Co, and corners with 3 Co (Co–O–Co 115°) and 6 Te. Through its 6 O, Co3 shares a face with 1 Te, edges with 3 Co, and corners with 6 Co (Co–O–Co 122 to 128°) and 3 Te. Through its 6 O, Te shares a face with 1 Co, edges with 3 Co, and corners with 9 Co.", "The crystal lies 7 meV per atom above another structure of this formula, a measured one (COD 2015468) in space group C2/c. That structure has a formation energy of −1.300 eV per atom and 11.3 Å³ per atom, and is listed with 60 atoms in its primitive cell. On its own mesh of k-points, that structure's gap is 1.9 eV in r²SCAN+U (a full calculation may find another magnetic order, and a gap that differs by about 1 eV).", "The relaxed crystal is itself among the listed phases, one built by analogy with a form of Ni₃TeO₆.", "The magnetic order is undecided, since the lowest states are too close to rank with confidence.", "The gap depends on the order: in r²SCAN+U and on the same k-points, another state, with a net moment of 3.0 μB per formula unit, has a gap that is 0.21 eV narrower.", "Occupations of the d shells' natural orbitals, out of 1 for each spin, with U = 2.3 eV on Co: Co1, majority 1.00 × 3, 0.99 × 2 and minority 0.99 × 2, 0.12 × 2, 0.04; Co2, majority 1.00 × 3, 0.99 × 2 and minority 0.99 × 2, 0.11 × 2, 0.04; Co3, majority 1.00 × 3, 0.99 × 2 and minority 0.99 × 2, 0.11 × 2, 0.05.", "The electrons with a U may settle in several states, and this is the lowest that a search found in this cell."]}, "run_times": {"relaxation_and_ground_state": ["r²SCAN+U single point, 19 runs: from 7 s (10 atoms, 98 k-points, light settings) to 32 s (10 atoms, 392 k-points, spin-polarised) on 4 vCPUs (AMD EPYC), summing to 4.7 min.", "r²SCAN+U single point, 9 runs (20 atoms, spin-polarised): from 13 s (54 k-points, light settings) to 21 s (196 k-points) on 16 vCPUs (AMD EPYC), summing to 2.4 min.", "r²SCAN+U search for the lowest filling of the orbitals, 2 runs (spin-polarised, light settings): 11 s (20 atoms, 16 k-points) and 42 s (10 atoms, 3×3×3 k-mesh) on 4 vCPUs (AMD EPYC).", "r²SCAN+U relaxation, 2 runs (10 atoms, spin-polarised): 11 s (98 k-points, 6 steps) and 19 s (392 k-points, 4 steps) on 16 vCPUs (AMD EPYC).", "r²SCAN+U single point with band energies, 2 runs (20 atoms, 196 k-points, spin-polarised): 19 s (bands at 10 k-points) and 27 s (bands at 47 k-points) on 16 vCPUs (AMD EPYC).", "r²SCAN+U single point with band energies (20 atoms, 32 k-points, bands at 9 k-points, spin-polarised): 18 s on 4 vCPUs (AMD EPYC).", "r²SCAN+U+SOC single point with band energies (20 atoms, 32 k-points, bands at 9 k-points): 68 s on 16 vCPUs (AMD EPYC).", "Together these used 99 vCPU-minutes."]}}